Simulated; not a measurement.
{"material": "amorphous Ti₀.₉Ga₀.₁O₁.₉₅ on 4H-SiC", "family": "amorphous insulators on GaN and silicon carbide", "design": {"channel": "4H-SiC", "host": "Ti", "guest": "Ga", "share": 0.1, "nitrogen": 0}, "what": "one periodic stack of amorphous Ti₀.₉Ga₀.₁O₁.₉₅ and 4H-SiC(0001), with two interfaces", "formula": "Ga4Ti31C120H24O80Si120", "method": "Quenched from the melt with the learned potential PET-MAD, and partly relaxed in r²SCAN with the channel's inner planes held. The barriers use this stack's line-up, HSE06 edges for the channel, and dielectric-dependent PBE0 edges for the vibrating glass. The channel is two mirrored halves, whose backs are capped with hydrogen and face each other across a gap.", "check_against_measurements": {"summary": "Barriers for holes were compared with 18 photoemission values from three groups, mostly of simple oxides on GaN. A change of insulator within one group's values was 0.63 eV off, against 1.03 eV for predicting no change, but among the metal oxides alone it was hardly better than predicting no change. Barriers for electrons failed the same check (1.6 eV off, no better than no change), and oxynitrides, the interface's own dipole and the other properties are unchecked.", "properties": {"barrier for holes": {"bar": "missed, with an error in a change of 0.63 eV, where 0.5 was allowed and predicting no change gives 1.03", "least_change_taken_as_resolved": "0.65 eV"}}, "failed": {"barrier for electrons": "an error in a change of 1.63 eV, against a bar of 0.50 and 1.60 for predicting no change"}}, "known_limit": "Against 12 measured cases on GaN and SiC, ten of this method's conduction edges were within about 0.8 eV, as often high as low. MgO's was about 3 eV too low, and that of an oxide of Al and Ti 1.5 eV too high. So a change in the barrier for electrons between insulators was no better than predicting none.", "caveats": ["By our own rule, a cell is partly crystallised if its cations' strongest Bragg peak is over half a perfect crystal's. Glassy ones have 0.15 to 0.4 of it, and some lie between.", "The hybrid's gaps of these glasses can miss those of real films by about 2 eV either way. Silica's is 9.9 eV against a measured 8.9 (Afanas'ev and Stesmans, 2000), and MgO's barriers on GaN are 2.3 eV for holes and 0.1 for electrons, against a measured 1.2 and 2.8 (Supardan and colleagues, 2019)."], "quench_ps": 13.8, "partly_crystallised": false, "strongest_bragg_peak_of_the_cations": 0.283, "barriers_ev": {"electrons": -0.023, "holes": 1.657}, "r2scan_gap_at_one_k_point_ev": 1.548, "largest_force_left_ev_angstrom": 0.095, "structure_from_learned_potential": {"lattice_angstrom": [[9.228, 5.328, 0.0], [-9.228, 5.328, 0.0], [0.0, 0.0, 44.879]], "sites_fractional": [["Si", 0.9994, 0.5018, 0.6108], ["Si", 0.1687, 0.8366, 0.611], ["Si", 0.9985, 0.005, 0.612], ["Si", 0.1638, 0.3377, 0.6119], ["Si", 0.3351, 0.6696, 0.6103], ["Si", 0.3351, 0.1723, 0.611], ["Si", 0.5018, 0.5044, 0.6104], ["Si", 0.6701, 0.8364, 0.611], ["Si", 0.5033, 0.0058, 0.6092], ["Si", 0.6676, 0.3388, 0.6101], ["Si", 0.8324, 0.6683, 0.6116], ["Si", 0.833, 0.1689, 0.6101], ["C", 0.1671, 0.6685, 0.5968], ["C", 0.3343, 0.0038, 0.5967], ["C", 0.1667, 0.1706, 0.5978], ["C", 0.3336, 0.5021, 0.5973], ["C", 0.5028, 0.8369, 0.5967], ["C", 0.5013, 0.3379, 0.5963], ["C", 0.6681, 0.67, 0.5965], ["C", 0.8327, 0.0026, 0.5962], ["C", 0.6679, 0.1719, 0.5963], ["C", 0.8344, 0.5041, 0.5966], ["C", 0.0006, 0.8364, 0.5984], ["C", 0.9986, 0.3355, 0.5963], ["Si", 0.1665, 0.6668, 0.5547], ["Si", 0.3332, 0.0006, 0.5546], ["Si", 0.1664, 0.1674, 0.5552], ["Si", 0.3332, 0.5001, 0.5548], ["Si", 0.5007, 0.8338, 0.5545], ["Si", 0.5002, 0.3342, 0.5545], ["Si", 0.6671, 0.6672, 0.5546], ["Si", 0.8332, 0.0003, 0.5545], ["Si", 0.6669, 0.1676, 0.5543], ["Si", 0.8335, 0.5008, 0.5546], ["Si", 0.9999, 0.8338, 0.5553], ["Si", 0.9997, 0.3335, 0.5546], ["C", 0.1667, 0.5, 0.5406], ["C", 0.3333, 0.8333, 0.5406], ["C", 0.1667, 1.0, 0.5406], ["C", 0.3333, 0.3333, 0.5406], ["C", 0.5, 0.6667, 0.5406], ["C", 0.5, 0.1667, 0.5406], ["C", 0.6667, 0.5, 0.5406], ["C", 0.8333, 0.8333, 0.5406], ["C", 0.6667, 1.0, 0.5406], ["C", 0.8333, 0.3333, 0.5406], ["C", 0.0, 0.6667, 0.5406], ["C", 0.0, 0.1667, 0.5406], ["Si", 0.1667, 0.5, 0.4984], ["Si", 0.3333, 0.8333, 0.4984], ["Si", 0.1667, 1.0, 0.4984], ["Si", 0.3333, 0.3333, 0.4984], ["Si", 0.5, 0.6667, 0.4984], ["Si", 0.5, 0.1667, 0.4984], ["Si", 0.6667, 0.5, 0.4984], ["Si", 0.8333, 0.8333, 0.4984], ["Si", 0.6667, 1.0, 0.4984], ["Si", 0.8333, 0.3333, 0.4984], ["Si", 0.0, 0.6667, 0.4984], ["Si", 0.0, 0.1667, 0.4984], ["C", 0.1667, 0.6667, 0.4844], ["C", 0.3333, 0.0, 0.4844], ["C", 0.1667, 0.1667, 0.4844], ["C", 0.3333, 0.5, 0.4844], ["C", 0.5, 0.8333, 0.4844], ["C", 0.5, 0.3333, 0.4844], ["C", 0.6667, 0.6667, 0.4844], ["C", 0.8333, 0.0, 0.4844], ["C", 0.6667, 0.1667, 0.4844], ["C", 0.8333, 0.5, 0.4844], ["C", 0.0, 0.8333, 0.4844], ["C", 0.0, 0.3333, 0.4844], ["Si", 0.1667, 0.6667, 0.4423], ["Si", 0.3333, 0.0, 0.4423], ["Si", 0.1667, 0.1667, 0.4423], ["Si", 0.3333, 0.5, 0.4423], ["Si", 0.5, 0.8333, 0.4423], ["Si", 0.5, 0.3333, 0.4423], ["Si", 0.6667, 0.6667, 0.4423], ["Si", 0.8333, 0.0, 0.4423], ["Si", 0.6667, 0.1667, 0.4423], ["Si", 0.8333, 0.5, 0.4423], ["Si", 0.0, 0.8333, 0.4423], ["Si", 0.0, 0.3333, 0.4423], ["C", 1.0, 0.5, 0.4284], ["C", 0.1667, 0.8333, 0.4284], ["C", 0.0, 0.0, 0.4284], ["C", 0.1667, 0.3333, 0.4284], ["C", 0.3333, 0.6667, 0.4284], ["C", 0.3333, 0.1667, 0.4284], ["C", 0.5, 0.5, 0.4284], ["C", 0.6667, 0.8333, 0.4284], ["C", 0.5, 1.0, 0.4284], ["C", 0.6667, 0.3333, 0.4284], ["C", 0.8333, 0.6667, 0.4284], ["C", 0.8333, 0.1667, 0.4284], ["Si", 1.0, 0.5, 0.3862], ["Si", 0.1667, 0.8333, 0.3862], ["Si", 0.0, 0.0, 0.3862], ["Si", 0.1667, 0.3333, 0.3862], ["Si", 0.3333, 0.6667, 0.3862], ["Si", 0.3333, 0.1667, 0.3862], ["Si", 0.5, 0.5, 0.3862], ["Si", 0.6667, 0.8333, 0.3862], ["Si", 0.5, 1.0, 0.3862], ["Si", 0.6667, 0.3333, 0.3862], ["Si", 0.8333, 0.6667, 0.3862], ["Si", 0.8333, 0.1667, 0.3862], ["C", 0.1667, 0.6667, 0.3722], ["C", 0.3333, 0.0, 0.3722], ["C", 0.1667, 0.1667, 0.3722], ["C", 0.3333, 0.5, 0.3722], ["C", 0.5, 0.8333, 0.3722], ["C", 0.5, 0.3333, 0.3722], ["C", 0.6667, 0.6667, 0.3722], ["C", 0.8333, 0.0, 0.3722], ["C", 0.6667, 0.1667, 0.3722], ["C", 0.8333, 0.5, 0.3722], ["C", 0.0, 0.8333, 0.3722], ["C", 0.0, 0.3333, 0.3722], ["H", 0.1667, 0.6667, 0.3483], ["H", 0.3333, 0.0, 0.3483], ["H", 0.1667, 0.1667, 0.3483], ["H", 0.3333, 0.5, 0.3483], ["H", 0.5, 0.8333, 0.3483], ["H", 0.5, 0.3333, 0.3483], ["H", 0.6667, 0.6667, 0.3483], ["H", 0.8333, 0.0, 0.3483], ["H", 0.6667, 0.1667, 0.3483], ["H", 0.8333, 0.5, 0.3483], ["H", 0.0, 0.8333, 0.3483], ["H", 0.0, 0.3333, 0.3483], ["Si", 0.9899, 0.4975, 0.9993], ["Si", 0.1669, 0.838, 0.0001], ["Si", 0.0023, 0.003, 0.0002], ["Si", 0.1605, 0.3324, 0.9995], ["Si", 0.3315, 0.6732, 0.9994], ["Si", 0.3337, 0.1701, 0.001], ["Si", 0.4996, 0.5039, 0.0003], ["Si", 0.6654, 0.8348, 0.0008], ["Si", 0.5017, 0.0032, 0.0014], ["Si", 0.6638, 0.3367, 0.001], ["Si", 0.833, 0.6723, 0.0013], ["Si", 0.8324, 0.1663, 0.0009], ["C", 0.1609, 0.6664, 0.0128], ["C", 0.3342, 0.0025, 0.0146], ["C", 0.1666, 0.1697, 0.0143], ["C", 0.3297, 0.5022, 0.0122], ["C", 0.4995, 0.8354, 0.0148], ["C", 0.4981, 0.3365, 0.0146], ["C", 0.6651, 0.6694, 0.0149], ["C", 0.8341, 0.0006, 0.0142], ["C", 0.6676, 0.1702, 0.0144], ["C", 0.8296, 0.5031, 0.0146], ["C", 0.0013, 0.8371, 0.0143], ["C", 0.9967, 0.3347, 0.0141], ["Si", 0.1654, 0.6664, 0.0555], ["Si", 0.3334, 0.0002, 0.0564], ["Si", 0.1666, 0.1672, 0.0562], ["Si", 0.3325, 0.5004, 0.0554], ["Si", 0.4999, 0.8334, 0.0564], ["Si", 0.4997, 0.334, 0.0564], ["Si", 0.6663, 0.6671, 0.0565], ["Si", 0.8337, 0.0, 0.0562], ["Si", 0.667, 0.1673, 0.0564], ["Si", 0.8328, 0.5005, 0.0563], ["Si", 0.0005, 0.8341, 0.0563], ["Si", 0.9995, 0.3337, 0.0561], ["C", 0.1667, 0.5, 0.07], ["C", 0.3333, 0.8333, 0.07], ["C", 0.1667, 1.0, 0.07], ["C", 0.3333, 0.3333, 0.07], ["C", 0.5, 0.6667, 0.07], ["C", 0.5, 0.1667, 0.07], ["C", 0.6667, 0.5, 0.07], ["C", 0.8333, 0.8333, 0.07], ["C", 0.6667, 1.0, 0.07], ["C", 0.8333, 0.3333, 0.07], ["C", 0.0, 0.6667, 0.07], ["C", 0.0, 0.1667, 0.07], ["Si", 0.1667, 0.5, 0.1122], ["Si", 0.3333, 0.8333, 0.1122], ["Si", 0.1667, 1.0, 0.1122], ["Si", 0.3333, 0.3333, 0.1122], ["Si", 0.5, 0.6667, 0.1122], ["Si", 0.5, 0.1667, 0.1122], ["Si", 0.6667, 0.5, 0.1122], ["Si", 0.8333, 0.8333, 0.1122], ["Si", 0.6667, 1.0, 0.1122], ["Si", 0.8333, 0.3333, 0.1122], ["Si", 0.0, 0.6667, 0.1122], ["Si", 0.0, 0.1667, 0.1122], ["C", 0.1667, 0.6667, 0.1263], ["C", 0.3333, 0.0, 0.1263], ["C", 0.1667, 0.1667, 0.1263], ["C", 0.3333, 0.5, 0.1263], ["C", 0.5, 0.8333, 0.1263], ["C", 0.5, 0.3333, 0.1263], ["C", 0.6667, 0.6667, 0.1263], ["C", 0.8333, 0.0, 0.1263], ["C", 0.6667, 0.1667, 0.1263], ["C", 0.8333, 0.5, 0.1263], ["C", 0.0, 0.8333, 0.1263], ["C", 0.0, 0.3333, 0.1263], ["Si", 0.1667, 0.6667, 0.1683], ["Si", 0.3333, 0.0, 0.1683], ["Si", 0.1667, 0.1667, 0.1683], ["Si", 0.3333, 0.5, 0.1683], ["Si", 0.5, 0.8333, 0.1683], ["Si", 0.5, 0.3333, 0.1683], ["Si", 0.6667, 0.6667, 0.1683], ["Si", 0.8333, 0.0, 0.1683], ["Si", 0.6667, 0.1667, 0.1683], ["Si", 0.8333, 0.5, 0.1683], ["Si", 0.0, 0.8333, 0.1683], ["Si", 0.0, 0.3333, 0.1683], ["C", 1.0, 0.5, 0.1822], ["C", 0.1667, 0.8333, 0.1822], ["C", 0.0, 0.0, 0.1822], ["C", 0.1667, 0.3333, 0.1822], ["C", 0.3333, 0.6667, 0.1822], ["C", 0.3333, 0.1667, 0.1822], ["C", 0.5, 0.5, 0.1822], ["C", 0.6667, 0.8333, 0.1822], ["C", 0.5, 1.0, 0.1822], ["C", 0.6667, 0.3333, 0.1822], ["C", 0.8333, 0.6667, 0.1822], ["C", 0.8333, 0.1667, 0.1822], ["Si", 1.0, 0.5, 0.2244], ["Si", 0.1667, 0.8333, 0.2244], ["Si", 0.0, 0.0, 0.2244], ["Si", 0.1667, 0.3333, 0.2244], ["Si", 0.3333, 0.6667, 0.2244], ["Si", 0.3333, 0.1667, 0.2244], ["Si", 0.5, 0.5, 0.2244], ["Si", 0.6667, 0.8333, 0.2244], ["Si", 0.5, 1.0, 0.2244], ["Si", 0.6667, 0.3333, 0.2244], ["Si", 0.8333, 0.6667, 0.2244], ["Si", 0.8333, 0.1667, 0.2244], ["C", 0.1667, 0.6667, 0.2385], ["C", 0.3333, 0.0, 0.2385], ["C", 0.1667, 0.1667, 0.2385], ["C", 0.3333, 0.5, 0.2385], ["C", 0.5, 0.8333, 0.2385], ["C", 0.5, 0.3333, 0.2385], ["C", 0.6667, 0.6667, 0.2385], ["C", 0.8333, 0.0, 0.2385], ["C", 0.6667, 0.1667, 0.2385], ["C", 0.8333, 0.5, 0.2385], ["C", 0.0, 0.8333, 0.2385], ["C", 0.0, 0.3333, 0.2385], ["H", 0.1667, 0.6667, 0.2623], ["H", 0.3333, 0.0, 0.2623], ["H", 0.1667, 0.1667, 0.2623], ["H", 0.3333, 0.5, 0.2623], ["H", 0.5, 0.8333, 0.2623], ["H", 0.5, 0.3333, 0.2623], ["H", 0.6667, 0.6667, 0.2623], ["H", 0.8333, 0.0, 0.2623], ["H", 0.6667, 0.1667, 0.2623], ["H", 0.8333, 0.5, 0.2623], ["H", 0.0, 0.8333, 0.2623], ["H", 0.0, 0.3333, 0.2623], ["Ti", 0.6732, 0.1658, 0.6777], ["O", 0.9361, 0.6257, 0.7027], ["O", 0.0658, 0.5055, 0.8066], ["O", 0.3822, 0.8565, 0.7025], ["Ti", 0.0118, 0.408, 0.8772], ["O", 0.8244, 0.1633, 0.6468], ["O", 0.7489, 0.3318, 0.7972], ["Ti", 0.0775, 0.7083, 0.8884], ["Ti", 0.0163, 0.9395, 0.7276], ["O", 0.1125, 0.1077, 0.7498], ["O", 0.0206, 0.0129, 0.9634], ["O", 0.1729, 0.9302, 0.7148], ["O", 0.1495, 0.3541, 0.6475], ["O", 0.1352, 0.4932, 0.7041], ["O", 0.8226, 0.0093, 0.9149], ["O", 0.9403, 0.9782, 0.8623], ["Ti", 0.6493, 0.6647, 0.6729], ["O", 0.1038, 0.5952, 0.8587], ["O", 0.8599, 0.1501, 0.8005], ["O", 0.5125, 0.0061, 0.9649], ["O", 0.1472, 0.158, 0.9161], ["O", 0.8171, 0.6523, 0.6484], ["O", 0.3515, 0.1891, 0.6469], ["O", 0.7687, 0.8359, 0.8037], ["O", 0.649, 0.5067, 0.6935], ["O", 0.8664, 0.2934, 0.8551], ["Ti", 0.7173, 0.9703, 0.8105], ["O", 0.9518, 0.4765, 0.9636], ["Ti", 0.9378, 0.3442, 0.7864], ["O", 0.6926, 0.0283, 0.6959], ["O", 0.2658, 0.1656, 0.8593], ["O", 0.8359, 0.3368, 0.6897], ["O", 0.715, 0.5022, 0.9186], ["Ti", 0.2768, 0.8645, 0.7344], ["Ti", 0.0246, 0.3555, 0.6767], ["O", 0.5343, 0.1951, 0.6947], ["Ti", 0.2382, 0.2875, 0.7627], ["O", 0.2831, 0.8347, 0.8084], ["Ti", 0.1643, 0.0024, 0.9374], ["O", 0.1798, 0.8621, 0.9636], ["O", 0.3446, 0.6877, 0.6469], ["Ga", 0.696, 0.2508, 0.8356], ["O", 0.5071, 0.0063, 0.6464], ["Ga", 0.1067, 0.9819, 0.8666], ["O", 0.3959, 0.0106, 0.7587], ["O", 0.0664, 0.8782, 0.9064], ["O", 0.6379, 0.3575, 0.8595], ["Ga", 0.7656, 0.6744, 0.816], ["O", 0.6662, 0.8372, 0.964], ["O", 0.6545, 0.3355, 0.9647], ["Ti", 0.512, 0.4907, 0.7284], ["Ga", 0.8388, 0.5057, 0.671], ["Ti", 0.7637, 0.8585, 0.8773], ["O", 0.3483, 0.0302, 0.9215], ["Ti", 0.2863, 0.3033, 0.8872], ["O", 0.936, 0.5195, 0.9004], ["Ti", 0.4962, 0.2128, 0.9336], ["O", 0.443, 0.4431, 0.8625], ["O", 0.8531, 0.8823, 0.7011], ["O", 0.8288, 0.1484, 0.9641], ["O", 0.6628, 0.8891, 0.8521], ["O", 0.9508, 0.31, 0.9171], ["Ti", 0.0992, 0.6829, 0.8201], ["O", 0.5125, 0.5126, 0.6474], ["Ti", 0.0001, 0.1875, 0.9351], ["Ti", 0.4117, 0.3102, 0.8276], ["O", 0.3521, 0.7086, 0.7486], ["Ti", 0.4841, 0.314, 0.6747], ["O", 0.2221, 0.7317, 0.9106], ["O", 0.5467, 0.6763, 0.7038], ["O", 0.6623, 0.2135, 0.9196], ["O", 0.9884, 0.4961, 0.6474], ["O", 0.6807, 0.8287, 0.6479], ["Ti", 0.6279, 0.4965, 0.8793], ["O", 0.515, 0.5184, 0.964], ["O", 0.832, 0.6886, 0.9652], ["O", 0.9403, 0.7921, 0.7522], ["O", 0.3843, 0.3476, 0.7014], ["O", 0.5718, 0.6551, 0.758], ["O", 0.5166, 0.8855, 0.9163], ["O", 0.5958, 0.4835, 0.809], ["O", 0.1177, 0.8269, 0.8538], ["Ti", 0.8217, 0.3922, 0.9319], ["O", 0.189, 0.84, 0.6476], ["Ti", 0.1667, 0.5227, 0.743], ["O", 0.3163, 0.4596, 0.7409], ["Ti", 0.6738, 0.6277, 0.9407], ["O", 0.6471, 0.6983, 0.9067], ["O", 0.9883, 0.1863, 0.6945], ["Ti", 0.4469, 0.9877, 0.7964], ["O", 0.1255, 0.6913, 0.7507], ["O", 0.3359, 0.7053, 0.9638], ["O", 0.9812, 0.0113, 0.6475], ["O", 0.463, 0.1924, 0.8081], ["O", 0.5764, 0.9171, 0.779], ["Ti", 0.6752, 0.9859, 0.9385], ["Ti", 0.5398, 0.7835, 0.743], ["O", 0.1293, 0.311, 0.9636], ["Ti", 0.347, 0.8427, 0.664], ["O", 0.9305, 0.6653, 0.8091], ["Ti", 0.6116, 0.3742, 0.779], ["O", 0.7137, 0.5054, 0.7511], ["O", 0.4436, 0.3281, 0.7571], ["O", 0.0964, 0.345, 0.7671], ["O", 0.4479, 0.3262, 0.9113], ["O", 0.7505, 0.6696, 0.8586], ["O", 0.2794, 0.3064, 0.8046], ["O", 0.9395, 0.4392, 0.7516], ["Ti", 0.9215, 0.6111, 0.7409], ["O", 0.1683, 0.3745, 0.8808], ["Ti", 0.8559, 0.0208, 0.6763], ["Ti", 0.3565, 0.8482, 0.9372], ["O", 0.6692, 0.3429, 0.6471], ["O", 0.5917, 0.0572, 0.8269], ["O", 0.3381, 0.1697, 0.9645]]}, "structure_after_r2scan": {"lattice_angstrom": [[9.228, 5.328, 0.0], [-9.228, 5.328, 0.0], [0.0, 0.0, 44.879]], "sites_fractional": [["Si", 0.9986, 0.4977, 0.6108], ["Si", 0.1686, 0.8335, 0.6109], ["Si", 0.9992, 0.0016, 0.6113], ["Si", 0.1639, 0.3346, 0.6113], ["Si", 0.3343, 0.6676, 0.61], ["Si", 0.3346, 0.1682, 0.6103], ["Si", 0.5012, 0.5009, 0.6103], ["Si", 0.6702, 0.8313, 0.611], ["Si", 0.5027, 0.0011, 0.6091], ["Si", 0.6671, 0.334, 0.6097], ["Si", 0.8325, 0.6641, 0.6115], ["Si", 0.8331, 0.1646, 0.6098], ["C", 0.1659, 0.6652, 0.5968], ["C", 0.3344, 0.0006, 0.5965], ["C", 0.167, 0.168, 0.5974], ["C", 0.3337, 0.5001, 0.5973], ["C", 0.5033, 0.8335, 0.5967], ["C", 0.501, 0.3347, 0.5963], ["C", 0.668, 0.6659, 0.5965], ["C", 0.8325, 0.9986, 0.5962], ["C", 0.6676, 0.1677, 0.5963], ["C", 0.834, 0.5003, 0.5966], ["C", 0.0002, 0.833, 0.5983], ["C", 0.9983, 0.3323, 0.5962], ["Si", 0.1662, 0.6661, 0.5547], ["Si", 0.3332, 1.0, 0.5545], ["Si", 0.1665, 0.1669, 0.555], ["Si", 0.3332, 0.4998, 0.5548], ["Si", 0.501, 0.8333, 0.5546], ["Si", 0.5002, 0.3338, 0.5544], ["Si", 0.6671, 0.6666, 0.5546], ["Si", 0.8329, 0.9995, 0.5545], ["Si", 0.6668, 0.1669, 0.5543], ["Si", 0.8335, 0.5002, 0.5546], ["Si", 0.9999, 0.833, 0.5553], ["Si", 0.9996, 0.333, 0.5545], ["C", 0.1667, 0.5, 0.5406], ["C", 0.3333, 0.8333, 0.5406], ["C", 0.1667, 1.0, 0.5406], ["C", 0.3333, 0.3333, 0.5406], ["C", 0.5, 0.6667, 0.5406], ["C", 0.5, 0.1667, 0.5406], ["C", 0.6667, 0.5, 0.5406], ["C", 0.8333, 0.8333, 0.5406], ["C", 0.6667, 1.0, 0.5406], ["C", 0.8333, 0.3333, 0.5406], ["C", 0.0, 0.6667, 0.5406], ["C", 0.0, 0.1667, 0.5406], ["Si", 0.1667, 0.5, 0.4984], ["Si", 0.3333, 0.8333, 0.4984], ["Si", 0.1667, 1.0, 0.4984], ["Si", 0.3333, 0.3333, 0.4984], ["Si", 0.5, 0.6667, 0.4984], ["Si", 0.5, 0.1667, 0.4984], ["Si", 0.6667, 0.5, 0.4984], ["Si", 0.8333, 0.8333, 0.4984], ["Si", 0.6667, 1.0, 0.4984], ["Si", 0.8333, 0.3333, 0.4984], ["Si", 0.0, 0.6667, 0.4984], ["Si", 0.0, 0.1667, 0.4984], ["C", 0.1667, 0.6667, 0.4844], ["C", 0.3333, 0.0, 0.4844], ["C", 0.1667, 0.1667, 0.4844], ["C", 0.3333, 0.5, 0.4844], ["C", 0.5, 0.8333, 0.4844], ["C", 0.5, 0.3333, 0.4844], ["C", 0.6667, 0.6667, 0.4844], ["C", 0.8333, 0.0, 0.4844], ["C", 0.6667, 0.1667, 0.4844], ["C", 0.8333, 0.5, 0.4844], ["C", 0.0, 0.8333, 0.4844], ["C", 0.0, 0.3333, 0.4844], ["Si", 0.1667, 0.6667, 0.4423], ["Si", 0.3333, 0.0, 0.4423], ["Si", 0.1667, 0.1667, 0.4423], ["Si", 0.3333, 0.5, 0.4423], ["Si", 0.5, 0.8333, 0.4423], ["Si", 0.5, 0.3333, 0.4423], ["Si", 0.6667, 0.6667, 0.4423], ["Si", 0.8333, 0.0, 0.4423], ["Si", 0.6667, 0.1667, 0.4423], ["Si", 0.8333, 0.5, 0.4423], ["Si", 0.0, 0.8333, 0.4423], ["Si", 0.0, 0.3333, 0.4423], ["C", 1.0, 0.5, 0.4284], ["C", 0.1667, 0.8333, 0.4284], ["C", 0.0, 0.0, 0.4284], ["C", 0.1667, 0.3333, 0.4284], ["C", 0.3333, 0.6667, 0.4284], ["C", 0.3333, 0.1667, 0.4284], ["C", 0.5, 0.5, 0.4284], ["C", 0.6667, 0.8333, 0.4284], ["C", 0.5, 1.0, 0.4284], ["C", 0.6667, 0.3333, 0.4284], ["C", 0.8333, 0.6667, 0.4284], ["C", 0.8333, 0.1667, 0.4284], ["Si", 1.0, 0.5, 0.3862], ["Si", 0.1667, 0.8333, 0.3862], ["Si", 0.0, 0.0, 0.3862], ["Si", 0.1667, 0.3333, 0.3862], ["Si", 0.3333, 0.6667, 0.3862], ["Si", 0.3333, 0.1667, 0.3862], ["Si", 0.5, 0.5, 0.3862], ["Si", 0.6667, 0.8333, 0.3862], ["Si", 0.5, 1.0, 0.3862], ["Si", 0.6667, 0.3333, 0.3862], ["Si", 0.8333, 0.6667, 0.3862], ["Si", 0.8333, 0.1667, 0.3862], ["C", 0.1667, 0.6667, 0.3722], ["C", 0.3333, 0.0, 0.3722], ["C", 0.1667, 0.1667, 0.3722], ["C", 0.3333, 0.5, 0.3722], ["C", 0.5, 0.8333, 0.3722], ["C", 0.5, 0.3333, 0.3722], ["C", 0.6667, 0.6667, 0.3722], ["C", 0.8333, 0.0, 0.3722], ["C", 0.6667, 0.1667, 0.3722], ["C", 0.8333, 0.5, 0.3722], ["C", 0.0, 0.8333, 0.3722], ["C", 0.0, 0.3333, 0.3722], ["H", 0.1667, 0.6667, 0.3483], ["H", 0.3333, 0.0, 0.3483], ["H", 0.1667, 0.1667, 0.3483], ["H", 0.3333, 0.5, 0.3483], ["H", 0.5, 0.8333, 0.3483], ["H", 0.5, 0.3333, 0.3483], ["H", 0.6667, 0.6667, 0.3483], ["H", 0.8333, 0.0, 0.3483], ["H", 0.6667, 0.1667, 0.3483], ["H", 0.8333, 0.5, 0.3483], ["H", 0.0, 0.8333, 0.3483], ["H", 0.0, 0.3333, 0.3483], ["Si", 0.9921, 0.4946, 0.9991], ["Si", 0.1669, 0.8334, 0.0003], ["Si", 0.0022, 0.9997, 1.0], ["Si", 0.1629, 0.3299, 0.9995], ["Si", 0.3329, 0.6696, 0.9996], ["Si", 0.3338, 0.1655, 0.0005], ["Si", 0.5003, 0.5006, 0.9999], ["Si", 0.6657, 0.8352, 0.0003], ["Si", 0.5003, 0.9999, 0.0011], ["Si", 0.6647, 0.3321, 0.0007], ["Si", 0.8324, 0.6685, 0.0007], ["Si", 0.834, 0.1638, 0.0006], ["C", 0.1621, 0.6633, 0.0128], ["C", 0.3334, 0.9991, 0.0146], ["C", 0.1676, 0.1665, 0.014], ["C", 0.3313, 0.4996, 0.0122], ["C", 0.4992, 0.8334, 0.0147], ["C", 0.4987, 0.3329, 0.0141], ["C", 0.6655, 0.668, 0.0142], ["C", 0.8354, 0.999, 0.0142], ["C", 0.668, 0.1666, 0.0141], ["C", 0.8306, 0.5001, 0.014], ["C", 0.0007, 0.8335, 0.0138], ["C", 0.9986, 0.3324, 0.0138], ["Si", 0.1654, 0.6657, 0.0556], ["Si", 0.3333, 0.9997, 0.0563], ["Si", 0.1668, 0.1666, 0.056], ["Si", 0.3328, 0.4998, 0.0554], ["Si", 0.4998, 0.8332, 0.0563], ["Si", 0.4996, 0.3332, 0.0561], ["Si", 0.6663, 0.667, 0.0561], ["Si", 0.8339, 0.9997, 0.0561], ["Si", 0.667, 0.1665, 0.0562], ["Si", 0.8328, 0.5, 0.0561], ["Si", 0.0002, 0.8335, 0.0561], ["Si", 0.9997, 0.3332, 0.056], ["C", 0.1667, 0.5, 0.07], ["C", 0.3333, 0.8333, 0.07], ["C", 0.1667, 1.0, 0.07], ["C", 0.3333, 0.3333, 0.07], ["C", 0.5, 0.6667, 0.07], ["C", 0.5, 0.1667, 0.07], ["C", 0.6667, 0.5, 0.07], ["C", 0.8333, 0.8333, 0.07], ["C", 0.6667, 1.0, 0.07], ["C", 0.8333, 0.3333, 0.07], ["C", 0.0, 0.6667, 0.07], ["C", 0.0, 0.1667, 0.07], ["Si", 0.1667, 0.5, 0.1122], ["Si", 0.3333, 0.8333, 0.1122], ["Si", 0.1667, 1.0, 0.1122], ["Si", 0.3333, 0.3333, 0.1122], ["Si", 0.5, 0.6667, 0.1122], ["Si", 0.5, 0.1667, 0.1122], ["Si", 0.6667, 0.5, 0.1122], ["Si", 0.8333, 0.8333, 0.1122], ["Si", 0.6667, 1.0, 0.1122], ["Si", 0.8333, 0.3333, 0.1122], ["Si", 0.0, 0.6667, 0.1122], ["Si", 0.0, 0.1667, 0.1122], ["C", 0.1667, 0.6667, 0.1263], ["C", 0.3333, 0.0, 0.1263], ["C", 0.1667, 0.1667, 0.1263], ["C", 0.3333, 0.5, 0.1263], ["C", 0.5, 0.8333, 0.1263], ["C", 0.5, 0.3333, 0.1263], ["C", 0.6667, 0.6667, 0.1263], ["C", 0.8333, 0.0, 0.1263], ["C", 0.6667, 0.1667, 0.1263], ["C", 0.8333, 0.5, 0.1263], ["C", 0.0, 0.8333, 0.1263], ["C", 0.0, 0.3333, 0.1263], ["Si", 0.1667, 0.6667, 0.1683], ["Si", 0.3333, 0.0, 0.1683], ["Si", 0.1667, 0.1667, 0.1683], ["Si", 0.3333, 0.5, 0.1683], ["Si", 0.5, 0.8333, 0.1683], ["Si", 0.5, 0.3333, 0.1683], ["Si", 0.6667, 0.6667, 0.1683], ["Si", 0.8333, 0.0, 0.1683], ["Si", 0.6667, 0.1667, 0.1683], ["Si", 0.8333, 0.5, 0.1683], ["Si", 0.0, 0.8333, 0.1683], ["Si", 0.0, 0.3333, 0.1683], ["C", 1.0, 0.5, 0.1822], ["C", 0.1667, 0.8333, 0.1822], ["C", 0.0, 0.0, 0.1822], ["C", 0.1667, 0.3333, 0.1822], ["C", 0.3333, 0.6667, 0.1822], ["C", 0.3333, 0.1667, 0.1822], ["C", 0.5, 0.5, 0.1822], ["C", 0.6667, 0.8333, 0.1822], ["C", 0.5, 1.0, 0.1822], ["C", 0.6667, 0.3333, 0.1822], ["C", 0.8333, 0.6667, 0.1822], ["C", 0.8333, 0.1667, 0.1822], ["Si", 1.0, 0.5, 0.2244], ["Si", 0.1667, 0.8333, 0.2244], ["Si", 0.0, 0.0, 0.2244], ["Si", 0.1667, 0.3333, 0.2244], ["Si", 0.3333, 0.6667, 0.2244], ["Si", 0.3333, 0.1667, 0.2244], ["Si", 0.5, 0.5, 0.2244], ["Si", 0.6667, 0.8333, 0.2244], ["Si", 0.5, 1.0, 0.2244], ["Si", 0.6667, 0.3333, 0.2244], ["Si", 0.8333, 0.6667, 0.2244], ["Si", 0.8333, 0.1667, 0.2244], ["C", 0.1667, 0.6667, 0.2385], ["C", 0.3333, 0.0, 0.2385], ["C", 0.1667, 0.1667, 0.2385], ["C", 0.3333, 0.5, 0.2385], ["C", 0.5, 0.8333, 0.2385], ["C", 0.5, 0.3333, 0.2385], ["C", 0.6667, 0.6667, 0.2385], ["C", 0.8333, 0.0, 0.2385], ["C", 0.6667, 0.1667, 0.2385], ["C", 0.8333, 0.5, 0.2385], ["C", 0.0, 0.8333, 0.2385], ["C", 0.0, 0.3333, 0.2385], ["H", 0.1667, 0.6667, 0.2623], ["H", 0.3333, 0.0, 0.2623], ["H", 0.1667, 0.1667, 0.2623], ["H", 0.3333, 0.5, 0.2623], ["H", 0.5, 0.8333, 0.2623], ["H", 0.5, 0.3333, 0.2623], ["H", 0.6667, 0.6667, 0.2623], ["H", 0.8333, 0.0, 0.2623], ["H", 0.6667, 0.1667, 0.2623], ["H", 0.8333, 0.5, 0.2623], ["H", 0.0, 0.8333, 0.2623], ["H", 0.0, 0.3333, 0.2623], ["Ti", 0.6768, 0.15, 0.6772], ["O", 0.9394, 0.6074, 0.7038], ["O", 0.0753, 0.4759, 0.8055], ["O", 0.3886, 0.8322, 0.7027], ["Ti", 0.0229, 0.3856, 0.8768], ["O", 0.8259, 0.1561, 0.6464], ["O", 0.7515, 0.2953, 0.7966], ["Ti", 0.0796, 0.6845, 0.8873], ["Ti", 0.0234, 0.9067, 0.7266], ["O", 0.1217, 0.0788, 0.747], ["O", 0.0191, 0.0069, 0.9629], ["O", 0.18, 0.8953, 0.7141], ["O", 0.1497, 0.3482, 0.647], ["O", 0.1408, 0.4796, 0.7042], ["O", 0.8233, 0.9953, 0.9143], ["O", 0.9415, 0.9505, 0.8621], ["Ti", 0.6517, 0.6524, 0.6725], ["O", 0.111, 0.5716, 0.858], ["O", 0.8645, 0.1162, 0.8006], ["O", 0.5042, 0.0035, 0.9642], ["O", 0.1513, 0.1413, 0.9159], ["O", 0.8165, 0.644, 0.6485], ["O", 0.3497, 0.1801, 0.6463], ["O", 0.7726, 0.8031, 0.8047], ["O", 0.6553, 0.4892, 0.6923], ["O", 0.8811, 0.2699, 0.8538], ["Ti", 0.7239, 0.9387, 0.8123], ["O", 0.9592, 0.471, 0.963], ["Ti", 0.9425, 0.3119, 0.7862], ["O", 0.6984, 0.0137, 0.6948], ["O", 0.2685, 0.1376, 0.8593], ["O", 0.8351, 0.3232, 0.6896], ["O", 0.7263, 0.4708, 0.9168], ["Ti", 0.2845, 0.8331, 0.735], ["Ti", 0.0256, 0.3466, 0.6762], ["O", 0.5296, 0.1714, 0.6932], ["Ti", 0.2409, 0.2579, 0.7617], ["O", 0.2879, 0.8024, 0.808], ["Ti", 0.1666, 0.9856, 0.9372], ["O", 0.1767, 0.8483, 0.9634], ["O", 0.3427, 0.6878, 0.6465], ["Ga", 0.7061, 0.2193, 0.8355], ["O", 0.5069, 0.9981, 0.6463], ["Ga", 0.1087, 0.9549, 0.866], ["O", 0.4084, 0.981, 0.759], ["O", 0.0715, 0.8592, 0.9055], ["O", 0.6423, 0.3201, 0.8588], ["Ga", 0.7706, 0.6411, 0.8166], ["O", 0.6665, 0.8511, 0.9642], ["O", 0.657, 0.3262, 0.964], ["Ti", 0.5244, 0.4653, 0.7288], ["Ga", 0.8349, 0.4933, 0.6716], ["Ti", 0.7712, 0.8429, 0.8804], ["O", 0.3467, 0.0133, 0.9205], ["Ti", 0.2958, 0.2815, 0.8868], ["O", 0.9456, 0.495, 0.8996], ["Ti", 0.4997, 0.1892, 0.9349], ["O", 0.4502, 0.4116, 0.8611], ["O", 0.868, 0.871, 0.7004], ["O", 0.8359, 0.1514, 0.9637], ["O", 0.6662, 0.8607, 0.854], ["O", 0.9594, 0.2907, 0.9165], ["Ti", 0.1027, 0.6509, 0.8192], ["O", 0.5125, 0.5072, 0.6474], ["Ti", 0.011, 0.1717, 0.9368], ["Ti", 0.4112, 0.2756, 0.8269], ["O", 0.3569, 0.6795, 0.7484], ["Ti", 0.4869, 0.2952, 0.6738], ["O", 0.2273, 0.717, 0.9094], ["O", 0.5627, 0.6612, 0.7067], ["O", 0.6672, 0.1829, 0.9213], ["O", 0.9853, 0.4874, 0.6474], ["O", 0.6828, 0.8179, 0.6481], ["Ti", 0.6362, 0.4619, 0.878], ["O", 0.5133, 0.506, 0.9635], ["O", 0.8296, 0.676, 0.9642], ["O", 0.9409, 0.7633, 0.7524], ["O", 0.3931, 0.3324, 0.7018], ["O", 0.5701, 0.6129, 0.761], ["O", 0.5178, 0.8747, 0.9161], ["O", 0.6011, 0.4496, 0.8085], ["O", 0.1121, 0.797, 0.8521], ["Ti", 0.8339, 0.3694, 0.9322], ["O", 0.1892, 0.8369, 0.6473], ["Ti", 0.1702, 0.4932, 0.7433], ["O", 0.3192, 0.4318, 0.7413], ["Ti", 0.674, 0.5854, 0.9397], ["O", 0.6604, 0.6752, 0.9078], ["O", 0.9925, 0.1792, 0.694], ["Ti", 0.4528, 0.9572, 0.7969], ["O", 0.13, 0.6617, 0.7513], ["O", 0.3374, 0.694, 0.9637], ["O", 0.9847, 0.006, 0.6469], ["O", 0.4644, 0.1589, 0.8072], ["O", 0.5818, 0.8824, 0.7808], ["Ti", 0.6794, 0.9911, 0.9369], ["Ti", 0.5452, 0.747, 0.7466], ["O", 0.1377, 0.3054, 0.9632], ["Ti", 0.3453, 0.8391, 0.6649], ["O", 0.9315, 0.6278, 0.8071], ["Ti", 0.6136, 0.3392, 0.7787], ["O", 0.7142, 0.4686, 0.7497], ["O", 0.4477, 0.2991, 0.7566], ["O", 0.0929, 0.3065, 0.7651], ["O", 0.4582, 0.3063, 0.9113], ["O", 0.757, 0.6333, 0.8586], ["O", 0.2803, 0.2737, 0.8038], ["O", 0.9434, 0.4098, 0.7517], ["Ti", 0.9258, 0.5837, 0.7419], ["O", 0.181, 0.3556, 0.8796], ["Ti", 0.8641, 0.01, 0.6767], ["Ti", 0.3574, 0.8334, 0.937], ["O", 0.6679, 0.3337, 0.6468], ["O", 0.5981, 0.0267, 0.8273], ["O", 0.3374, 0.1555, 0.9638]]}, "definitions": "The barrier for holes is the channel's valence edge less the insulator's, and that for electrons is the insulator's conduction edge less the channel's. By our own rule, the glass's valence edge passes over one filled level for every 20 anions, which in oxides usually puts it 0.2 to 0.7 eV under the highest, and with nitrogen can put it further. Its conduction edge passes over up to as many empty levels that are spread over fewer than ten atoms.", "run_times": ["r²SCAN and HSE06 on the channel's crystal (8 atoms): 8 s on 16 vCPUs (Intel Xeon).", "melt, quench and vibrations of the glass with PET-MAD, 6 runs (106 atoms): 951 to 2,328 s each on 4 vCPUs (AMD EPYC, Intel Xeon).", "r²SCAN relaxation of the glass in the DFT code, 6 runs (106 atoms): 289 to 1,192 s each on 16 vCPUs (AMD EPYC, Intel Xeon).", "levels of the glass in the DFT code, once with HSE06 and twice with dielectric-dependent PBE0, 6 runs (106 atoms): 273 to 682 s each on 16 vCPUs (AMD EPYC, Intel Xeon).", "melt and quench of the insulator on the channel with PET-MAD, 10 runs (283 atoms): 1,093 to 3,606 s each on 16 vCPUs (AMD EPYC).", "r²SCAN relaxation of the stack in the DFT code, 10 runs (379 atoms): 223 to 860 s each on 16 vCPUs (Intel Xeon)."]}